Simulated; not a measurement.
{"formula": "NbZnAl2", "space_group": "I-4m2", "property": "orbital make-up of the electronic states", "method": {"name": "r²SCAN, with Löwdin's projections of the states", "program": "our DFT code", "known_error": "In our tests on 61 crystals, our DFT code and VASP agreed within 0.05 eV on a centre and 1 point on a share nine times in ten, but another choice of orbitals often changes a share by 10 to 60% of itself, and typically moves a centre by 0.1 eV, or by 0.3 for an early metal's d and 0.7 for a metal's p."}, "notes": ["Our DFT code projects the states on free atoms' orbitals, made orthogonal by Löwdin's method, and our own script averages over energy, so counts and shares are approximate.", "A shell's centre is the mean energy of the middle 80% of its filled states, over all its element's atoms, and its marks are the means around their 10% and 90% points. Its count includes its share of the bonds, so a formally empty shell has one too.", "In our tests against measurement (in arXiv:1505.05245 and arXiv:2007.11150), r²SCAN put the d states of Zn and Cd 1.6 to 3.2 eV too high.", "Energies are from the Fermi level, and states are counted down to −17 eV. A shell may have gaps between its marks, so its centre is a mean and needn't be a level. Weight in a distant band can pull a mark far out, and the centre too.", "Densities of states are of both spins, and are converged to about 5%, except beside narrow peaks and in dips. Those at the Fermi level are averaged over about 0.1 eV, so beside a steep edge they take in its tail.", "The rest of the states lies in shells that aren't named, such as most elements' outer s, or in no orbital, as between the atoms. Most metals' empty p shells aren't projected on, so their neighbours' counts and shares take in part of that weight."], "structure": {"cell": {"a": 3.765, "c": 8.807}, "sites": [["Nb", "2a", 0, 0, 0], ["Zn", "2c", 0, 0.5, 0.25], ["Al", "2b", 0, 0, 0.5], ["Al", "2d", 0, 0.5, 0.75]], "relaxed_in": "r²SCAN", "starting_structure": "a calculated one from the Alexandria database"}, "values": {"filled_shells": {"Nb 4d": {"electrons_per_atom": 4.8, "centre_eV": -1.83, "lower_mark_eV": -5.1, "upper_mark_eV": -0.4}, "Zn 3d": {"electrons_per_atom": 9.9, "centre_eV": -7.16, "lower_mark_eV": -7.4, "upper_mark_eV": -6.8}, "Al 3p": {"electrons_per_atom": 2.3, "centre_eV": -3.23, "lower_mark_eV": -7.3, "upper_mark_eV": -0.7}}, "states_at_the_fermi_level_per_eV_per_atom": 0.35, "mean_states_per_eV_per_atom_in_ranges_from_the_fermi_level": {"−1.5 to 0 eV": 0.71, "−0.3 to 0 eV": 0.43, "0 to 0.3 eV": 0.33, "0 to 1.5 eV": 0.2}, "shares_at_the_fermi_level_percent": {"Nb 4d": 68, "Al 3p": 22, "Zn 3d": 1, "the rest": 9}, "states_at_the_fermi_level_per_eV_per_atom_of_its_element": {"Nb 4d": 0.95, "Zn 3d": 0.019, "Al 3p": 0.16}}, "ground_state": {"method": "r²SCAN", "program": "our DFT code", "energy_above_hull_meV_per_atom": 95, "magnetic_order": "none"}, "notes_on_the_results": {"notes": ["Within 1.5 eV of the Fermi level the density of states, per eV and atom and averaged over about 0.1 eV, is highest (1.05) at the lower end of that range. Within 1.5 eV of the Fermi level it is lowest (0.061) at +1.05 eV."]}, "run_times": {"this_property": ["Our DFT code, r²SCAN single point with density of states (4 atoms, 10×10×10 k-mesh, 19×19×19 k-mesh for the density of states): 53 s on 4 vCPUs (Intel Xeon)."]}}